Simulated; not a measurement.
{"formula": "C26H26BrN3O3", "space_group": "P1", "property": "relaxed structure and formation energy", "method": {"name": "r²SCAN+rVV10", "program": "dft", "known_error": "On molecular and organic crystals with hydrogen in our tests, none with a Hubbard U, it put 14 formation energies 0.1 eV per atom below their measured enthalpies, and made volumes 5% too small, on average. Its competing phases and elements may have used any of our builds. Put on one zero, their energies agreed within 0.13 meV per atom in nine of ten, but about one magnetic run in fifty ended in another state."}, "notes": ["The hull is built from a list of measured and predicted phases of these elements, in the same method. Most of those were relaxed by a learned potential and then loosely by DFT, which in a few left the potential's cell as it was.", "The formation energy leaves out zero-point energy, which matters with so much hydrogen, and in our tests those of compounds rich in N–H bonds lay 0.06 to 0.19 eV per atom below their measured enthalpies.", "The cohesive energy is relative to free atoms, and not to free molecules.", "An organic compound can lie far above the hull and still keep, since its bonds change only over high barriers.", "The groups are judged by their atoms' distances, and leave out bonds to metals.", "A label such as C1 counts that element's sites, in the structure's order.", "The formation energy is relative to graphite, H₂ molecules, O₂ molecules, N₂ molecules and solid Br₂.", "Our list of phases has no other structure of this formula, so none was compared.", "In a crystal of molecules, the gap in r²SCAN+rVV10 was typically 35 to 45% narrower than by G₀W₀ in our tests."], "values": {"formation_energy_eV_per_atom": -0.105, "energy_above_hull_meV_per_atom": 225, "cohesive_energy_eV_per_atom": 4.95, "band_gap_eV": 2.4, "gap_is_direct": false, "least_direct_gap_eV": 2.42, "density_g_per_cm3": 1.48, "volume_Å3_per_atom": 9.68, "magnetic_order": "none", "covalent_groups_of_non_metals_per_formula_unit": {"C26H26BrN3O3": 1}, "dimensions_of_bonding": 0, "is_polar": true, "nearest_neighbours_Å": {"H–N": 1.01, "C–H": 1.08, "C–N": 1.16, "C–O": 1.22, "C–C": 1.37, "C–Br": 1.9}, "neighbours": {"C1 and C19": "1 N at 1.16 Å and 1 C at 1.42 to 1.43 Å (N–C–C 175°)", "C2, C5 and C8": "3 H at 1.08 to 1.09 Å and 1 C at 1.52 Å", "C3, C7, C9, C11, C14, C18 and C26": "1 H at 1.08 Å and 2 C at 1.38 to 1.41 Å (C–C–C 118 to 121°)", "C4 and C23": "2 H at 1.09 to 1.10 Å (104 to 107° apart) and 2 C at 1.49 to 1.52 Å (C–C–C 113 to 114°)", "C6": "1 O at 1.48 Å and 3 C at 1.52 Å", "C10": "2 O at 1.22 and 1.33 Å and 1 N at 1.36 Å", "C12": "3 H at 1.09 Å and 1 O at 1.43 Å", "C13": "1 O at 1.35 Å and 2 C at 1.39 and 1.41 Å", "C15, C17, C20 and C21": "3 C at 1.37 to 1.52 Å", "C16": "1 H at 1.09 Å, 1 N at 1.45 Å and 2 C at 1.52 and 1.56 Å", "C22": "3 C (1 at 1.37, 1 at 1.42 and 1 at 1.43 Å)", "C24": "1 H at 1.09 Å and 3 C (1 at 1.51, 1 at 1.52 and 1 at 1.56 Å)", "C25": "2 C at 1.39 Å (121° apart) and 1 Br at 1.90 Å", "H1, H2, H3, H4, H5, H6, H7, H8, H9, H10, H11, H12, H13, H14, H15, H16, H17, H18, H19, H20, H21, H22, H24, H25 and H26": "1 C at 1.08 to 1.10 Å", "H23": "1 N at 1.01 Å, facing 1 O at 2.22 Å (N–H···O 151°)", "O1": "1 C at 1.22 Å", "O2 and O3": "2 C at 1.33 to 1.48 Å (119 to 121° apart)", "N1 and N3": "1 C at 1.16 Å", "N2": "1 H at 1.01 Å and 2 C at 1.36 and 1.45 Å (C–N–C 121°)", "Br": "1 C at 1.90 Å"}, "lowest_mixture_of_other_formulas": [{"formula": "C", "share_of_atoms": 0.398}, {"formula": "NH3·H2O", "space_group": "Pbca", "share_of_atoms": 0.237, "formation_energy_eV_per_atom": -0.675}, {"formula": "CH4", "space_group": "I-43m", "share_of_atoms": 0.212, "formation_energy_eV_per_atom": -0.258, "structure_is_from": "the Materials Project"}, {"formula": "NH4Br", "space_group": "P-43m", "share_of_atoms": 0.102, "formation_energy_eV_per_atom": -0.6, "structure_is_from": "the Materials Project"}, {"formula": "H2O", "space_group": "R-3", "share_of_atoms": 0.051, "formation_energy_eV_per_atom": -1.067, "structure_is_from": "the Materials Project"}], "energy_above_that_mixture_meV_per_atom": 225}, "structure": {"cell": {"a": 5.307, "b": 10.571, "c": 10.847, "alpha": 73.38, "beta": 88.08, "gamma": 78.44}, "sites": [["C", "1a", 0, 0, 0], ["C", "1a", 0.0002, 0.1748, 0.3035], ["C", "1a", 0.0536, 0.5544, 0.5782], ["C", "1a", 0.0774, 0.6053, 0.1637], ["C", "1a", 0.173, 0.043, 0.5273], ["C", "1a", 0.2314, 0.1283, 0.3952], ["C", "1a", 0.3439, 0.6952, 0.8329], ["C", "1a", 0.3397, 0.2478, 0.4054], ["C", "1a", 0.406, 0.5555, 0.8844], ["C", "1a", 0.4286, 0.9401, 0.3117], ["C", "1a", 0.4668, 0.7785, 0.8764], ["C", "1a", 0.5182, 0.2772, 0.0153], ["C", "1a", 0.5913, 0.5, 0.983], ["C", "1a", 0.6536, 0.5372, 0.4294], ["C", "1a", 0.6611, 0.7231, 0.9733], ["C", "1a", 0.7077, 0.7495, 0.2576], ["C", "1a", 0.7229, 0.5823, 0.0272], ["C", "1a", 0.7228, 0.4385, 0.5457], ["C", "1a", 0.7351, 1.0055, 0.8277], ["C", "1a", 0.7813, 0.6442, 0.386], ["C", "1a", 0.8004, 0.8059, 0.0221], ["C", "1a", 0.8348, 0.9319, 0.9535], ["C", "1a", 0.9177, 0.5138, 0.1338], ["C", "1a", 0.9209, 0.7451, 0.155], ["C", "1a", 0.9247, 0.4482, 0.6183], ["C", "1a", 0.9805, 0.6522, 0.4625], ["H", "1a", 0.0415, 0.4282, 0.111], ["H", "1a", 0.0528, 0.806, 0.1718], ["H", "1a", 0.0578, 0.2115, 0.2044], ["H", "1a", 0.0841, 0.7339, 0.4307], ["H", "1a", 0.0308, 0.1045, 0.5724], ["H", "1a", 0.0937, 0.9578, 0.5202], ["H", "1a", 0.1648, 0.5604, 0.2599], ["H", "1a", 0.2131, 0.5598, 0.6349], ["H", "1a", 0.2334, 0.6175, 0.0959], ["H", "1a", 0.1936, 0.7392, 0.759], ["H", "1a", 0.1951, 0.3137, 0.4449], ["H", "1a", 0.3055, 0.4914, 0.8509], ["H", "1a", 0.3108, 0.3089, 0.0235], ["H", "1a", 0.3922, 0.3048, 0.3103], ["H", "1a", 0.3468, 1.0073, 0.5885], ["H", "1a", 0.4072, 0.8863, 0.8378], ["H", "1a", 0.5096, 0.2129, 0.4691], ["H", "1a", 0.4958, 0.5302, 0.3723], ["H", "1a", 0.5597, 0.2703, 0.9178], ["H", "1a", 0.5298, 0.7335, 0.2219], ["H", "1a", 0.5838, 0.1801, 0.0853], ["H", "1a", 0.6224, 0.3557, 0.5791], ["H", "1a", 0.8139, 0.921, 0.2856], ["H", "1a", 0.8157, 0.4681, 0.2194], ["H", "1a", 0.8695, 0.2569, 0.3286], ["H", "1a", 0.8945, 0.0955, 0.3099], ["O", "1a", 0.2343, 0.8929, 0.3185], ["O", "1a", 0.4494, 0.0519, 0.3412], ["O", "1a", 0.655, 0.3676, 0.0467], ["N", "1a", 0.1414, 0.058, 0.0285], ["N", "1a", 0.6576, 0.8856, 0.2696], ["N", "1a", 0.6609, 0.0736, 0.7266], ["Br", "1a", 0.0334, 0.3117, 0.7736]], "relaxed_in": "r²SCAN+rVV10", "before_relaxation": {"source": "a measured one from the Crystallography Open Database", "space_group": "P1", "cell": {"a": 5.465, "b": 10.548, "c": 11.073, "alpha": 73.13, "beta": 89.33, "gamma": 78.23}, "sites": [["C", "1a", 0, 0, 0], ["C", "1a", 0.0007, 0.1639, 0.3123], ["C", "1a", 0.0449, 0.555, 0.5733], ["C", "1a", 0.0652, 0.6039, 0.1631], ["C", "1a", 0.2085, 0.025, 0.5268], ["C", "1a", 0.2393, 0.1177, 0.3969], ["C", "1a", 0.3358, 0.7045, 0.8356], ["C", "1a", 0.3371, 0.2398, 0.4075], ["C", "1a", 0.3942, 0.5637, 0.8858], ["C", "1a", 0.4297, 0.936, 0.3074], ["C", "1a", 0.4613, 0.7857, 0.8789], ["C", "1a", 0.506, 0.2817, 0.0119], ["C", "1a", 0.5783, 0.5051, 0.9826], ["C", "1a", 0.6531, 0.5385, 0.4246], ["C", "1a", 0.6544, 0.7264, 0.9742], ["C", "1a", 0.7059, 0.7484, 0.2529], ["C", "1a", 0.7125, 0.5853, 0.0271], ["C", "1a", 0.7198, 0.441, 0.5418], ["C", "1a", 0.757, 0.9984, 0.823], ["C", "1a", 0.7799, 0.6438, 0.3811], ["C", "1a", 0.7973, 0.8078, 0.0225], ["C", "1a", 0.8414, 0.9297, 0.9521], ["C", "1a", 0.9067, 0.5128, 0.133], ["C", "1a", 0.9126, 0.7449, 0.1554], ["C", "1a", 0.9166, 0.451, 0.6142], ["C", "1a", 0.9759, 0.6509, 0.4569], ["H", "1a", 0.0181, 0.4376, 0.1101], ["H", "1a", 0.0308, 0.8009, 0.1693], ["H", "1a", 0.0408, 0.204, 0.2249], ["H", "1a", 0.0633, 0.7224, 0.4284], ["H", "1a", 0.1018, 0.077, 0.5751], ["H", "1a", 0.1307, 0.952, 0.518], ["H", "1a", 0.1441, 0.5608, 0.2492], ["H", "1a", 0.1785, 0.5605, 0.6243], ["H", "1a", 0.2007, 0.6129, 0.103], ["H", "1a", 0.2076, 0.7454, 0.7707], ["H", "1a", 0.215, 0.293, 0.4489], ["H", "1a", 0.3095, 0.5088, 0.8542], ["H", "1a", 0.3272, 0.3119, 0.0221], ["H", "1a", 0.363, 0.2962, 0.3229], ["H", "1a", 0.3729, 0.986, 0.5711], ["H", "1a", 0.4174, 0.8814, 0.8444], ["H", "1a", 0.4962, 0.2086, 0.4576], ["H", "1a", 0.5192, 0.5328, 0.3738], ["H", "1a", 0.5328, 0.2834, 0.9238], ["H", "1a", 0.5524, 0.7309, 0.2179], ["H", "1a", 0.5645, 0.1892, 0.0673], ["H", "1a", 0.6322, 0.3696, 0.5712], ["H", "1a", 0.7605, 0.9381, 0.2396], ["H", "1a", 0.8218, 0.4728, 0.2098], ["H", "1a", 0.8824, 0.2315, 0.3405], ["H", "1a", 0.9254, 0.0859, 0.3172], ["O", "1a", 0.2468, 0.8846, 0.3175], ["O", "1a", 0.4442, 0.0499, 0.3352], ["O", "1a", 0.643, 0.3706, 0.0448], ["N", "1a", 0.131, 0.0594, 0.0298], ["N", "1a", 0.6502, 0.8866, 0.2627], ["N", "1a", 0.6978, 0.0605, 0.7199], ["Br", "1a", 0.0154, 0.3186, 0.7719]]}}, "measured": ["Measured at 100 K: a = 5.465 Å, b = 10.548 Å, c = 11.073 Å, α = 73.13°, β = 89.33° and γ = 78.23° (Chemical communications (Cambridge, England), 2007; COD 7101864). The relaxed volume is 4.4% smaller. In the measured cell, the relaxed fractional coordinates put every atom but H within 0.25 Å of its measured place, and every H within 0.54 Å. A measured place of H is often rough, above all where it was found with X-rays, which hardly see H and put it too near the atom that it is bonded to."], "notes_on_the_results": {"notes": ["DFT reaches this structure both by itself and after a learned potential has taken the relaxation's first steps. No distortion of lower symmetry was looked for, except any that an order of spins or orbitals brings, so the crystal may be unstable against one.", "The strongest bonds, judged by their lengths, form separate C₂₆H₂₆O₃N₃Br groups, and the shortest contact between those is H–O at 2.06 Å. Between atoms other than H it is C–O at 3.11 Å.", "No moments survive from a start with parallel spins.", "The band gap is indirect, from the zone-boundary point k = (0.5, 0, −0.5) to the zone-boundary point k = (0, 0.5, 0.5). The least direct gap lies at the zone-boundary point k = (0.5, 0, −0.5). Here k is in the reciprocal axes of the conventional cell."]}, "run_times": {"relaxation_and_ground_state": ["The learned potential PET-MAD, first guess at the structure, which DFT may not use (59 atoms): 67 s on 4 vCPUs (AMD EPYC).", "r²SCAN+rVV10 single point, 2 runs (59 atoms, spin-polarised): 23 s (20 k-points) and 26 s (16 k-points) on 16 vCPUs (AMD EPYC).", "r²SCAN+rVV10 relaxation, 4 runs (59 atoms): from 13 s (20 k-points, 2 steps) to 63 s (16 k-points, 14 steps) on 16 vCPUs (AMD EPYC), summing to 2.6 min.", "r²SCAN+rVV10 single point with band energies, 2 runs (59 atoms, 20 k-points): 24 s (bands at 30 k-points) and 45 s (bands at 82 k-points) on 16 vCPUs (AMD EPYC).", "Together these used 77 vCPU-minutes."]}}